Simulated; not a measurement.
{"series": "Ions by the loss of Cl from GeClX3, in the gas", "what_changes": "the ligand X", "about": "These values are gathered from the members' own records, and the series may have further members that aren't given here. A pair of members is compared in the methods that have both. The methods disagree on it if two put it in opposite orders, each by more than any stated margin, and it's otherwise too close to tell if one is within that margin. Signs are counted likewise. A percentage is null where the mean size is within the margin. Agreement between methods doesn't show that they're right.", "quantities": [{"quantity": "the threshold at 0 K of dissociative attachment, with the electron on what is lost, in eV", "methods_and_checks": ["A threshold is the least energy that an electron has to bring for the parts at rest, with no barrier or resonance calculated, and a negative one means that the step gives out energy. Single points in PySCF, in a triple-zeta basis with diffuse functions (quadruple zeta for CCSD(T)), on ωB97X-D3(BJ) structures, with a shared spin–orbit shift and, unless the value is vertical, zero-point energy. A member may never have been made. Each ion has the lowest form that any start reached. Other isomers weren't searched for, and may lie lower. Thresholds of attachment aren't checked against measurements."], "members": [{"member": "e⁻ + GeH3Cl → GeH3 + Cl⁻ (X = H)", "ωB97M-V": 0.51, "PBE0-D3(BJ)": 0.55, "r²SCAN-D4": 0.47, "B2GP-PLYP-D3(BJ)": 0.57, "CCSD(T)": 0.55}, {"member": "e⁻ + GeMe3Cl → GeMe3 + Cl⁻ (X = Me)", "ωB97M-V": 0.92, "PBE0-D3(BJ)": 0.93, "r²SCAN-D4": 0.87, "B2GP-PLYP-D3(BJ)": 0.97, "CCSD(T)": 0.98}, {"member": "e⁻ + GeEt3Cl → GeEt3 + Cl⁻ (X = Et)", "ωB97M-V": 0.96, "PBE0-D3(BJ)": 0.96, "r²SCAN-D4": 0.89, "B2GP-PLYP-D3(BJ)": 1.0}, {"member": "e⁻ + GeF3Cl → GeF3 + Cl⁻ (X = F)", "ωB97M-V": 0.37, "PBE0-D3(BJ)": 0.41, "r²SCAN-D4": 0.35, "B2GP-PLYP-D3(BJ)": 0.46, "CCSD(T)": 0.56}, {"member": "e⁻ + GeClBr3 → GeBr3 + Cl⁻ (X = Br)", "ωB97M-V": 0.05, "PBE0-D3(BJ)": 0.05, "r²SCAN-D4": -0.03, "B2GP-PLYP-D3(BJ)": 0.11, "CCSD(T)": 0.17}, {"member": "e⁻ + GeClI3 → GeI3 + Cl⁻ (X = I)", "ωB97M-V": -0.08, "PBE0-D3(BJ)": -0.09, "r²SCAN-D4": -0.18, "B2GP-PLYP-D3(BJ)": -0.04, "CCSD(T)": -0.01}, {"member": "e⁻ + GeCl(NH2)3 → Ge(NH2)3 + Cl⁻ (X = NH2, amido)", "ωB97M-V": 0.69, "PBE0-D3(BJ)": 0.68, "r²SCAN-D4": 0.57, "B2GP-PLYP-D3(BJ)": 0.73, "CCSD(T)": 0.77}, {"member": "e⁻ + GeCl(OH)3 → Ge(OH)3 + Cl⁻ (X = OH, hydroxo)", "ωB97M-V": 0.51, "PBE0-D3(BJ)": 0.53, "r²SCAN-D4": 0.45, "B2GP-PLYP-D3(BJ)": 0.58, "CCSD(T)": 0.66}], "agreement": {"margin": 0.05, "all methods": {"on_each_member's_sign": {"agree": 6, "disagree": 0, "too_close_to_tell": 2}, "on_each_pair's_order": {"agree": 25, "disagree": 0, "too_close_to_tell": 3}}, "PBE0-D3(BJ) against ωB97M-V": {"on_each_member's_sign": {"agree": 7, "disagree": 0, "too_close_to_tell": 1}, "on_each_pair's_order": {"agree": 26, "disagree": 0, "too_close_to_tell": 2}, "mean_difference": 0.0113, "mean_absolute_difference_as_percent_of_the_mean_size": 3.2, "mean_absolute_difference_in_changes_between_members_as_percent_of_their_mean_size": 5.3}, "r²SCAN-D4 against ωB97M-V": {"on_each_member's_sign": {"agree": 7, "disagree": 0, "too_close_to_tell": 1}, "on_each_pair's_order": {"agree": 26, "disagree": 0, "too_close_to_tell": 2}, "mean_difference": -0.0675, "mean_absolute_difference_as_percent_of_the_mean_size": 13.2, "mean_absolute_difference_in_changes_between_members_as_percent_of_their_mean_size": 8.7}, "B2GP-PLYP-D3(BJ) against ωB97M-V": {"on_each_member's_sign": {"agree": 6, "disagree": 0, "too_close_to_tell": 2}, "on_each_pair's_order": {"agree": 26, "disagree": 0, "too_close_to_tell": 2}, "mean_difference": 0.0562, "mean_absolute_difference_as_percent_of_the_mean_size": 11.0, "mean_absolute_difference_in_changes_between_members_as_percent_of_their_mean_size": 4.5}, "CCSD(T) against ωB97M-V": {"on_each_member's_sign": {"agree": 5, "disagree": 0, "too_close_to_tell": 2}, "on_each_pair's_order": {"agree": 19, "disagree": 0, "too_close_to_tell": 2}, "mean_difference": 0.101, "mean_absolute_difference_as_percent_of_the_mean_size": 22.7, "mean_absolute_difference_in_changes_between_members_as_percent_of_their_mean_size": 15.4}}}, {"quantity": "the threshold at 0 K of dissociative ionisation, in eV", "methods_and_checks": ["A threshold is the least energy that an electron has to bring for the parts at rest, with no barrier or resonance calculated, and a negative one means that the step gives out energy. Single points in PySCF, in a triple-zeta basis with diffuse functions (quadruple zeta for CCSD(T)), on ωB97X-D3(BJ) structures, with a shared spin–orbit shift and, unless the value is vertical, zero-point energy. A member may never have been made. Each ion has the lowest form that any start reached. Other isomers weren't searched for, and may lie lower. The check that follows covers only the members that are marked as within it. On 16 measured thresholds of dissociative ionisation (of halomethanes, three hydrides and three carbonyls), ωB97M-V is off by a mean of 0.25 eV (2.1%), which passes the limit of 3% that was set beforehand, as do its trends."], "members": [{"member": "e⁻ + GeH3Cl → GeH3⁺ + Cl + 2 e⁻ (X = H)", "ωB97M-V": 11.99, "PBE0-D3(BJ)": 12.08, "r²SCAN-D4": 12.2, "B2GP-PLYP-D3(BJ)": 11.98, "CCSD(T)": 12.05}, {"member": "e⁻ + GeMe3Cl → GeMe3⁺ + Cl + 2 e⁻ (X = Me)", "ωB97M-V": 10.74, "PBE0-D3(BJ)": 10.71, "r²SCAN-D4": 10.8, "B2GP-PLYP-D3(BJ)": 10.73, "CCSD(T)": 10.83}, {"member": "e⁻ + GeEt3Cl → GeEt3⁺ + Cl + 2 e⁻ (X = Et)", "ωB97M-V": 10.56, "PBE0-D3(BJ)": 10.51, "r²SCAN-D4": 10.59, "B2GP-PLYP-D3(BJ)": 10.54}, {"member": "e⁻ + GeF3Cl → GeF3⁺ + Cl + 2 e⁻ (X = F)", "ωB97M-V": 14.08, "PBE0-D3(BJ)": 14.08, "r²SCAN-D4": 14.13, "B2GP-PLYP-D3(BJ)": 14.05, "CCSD(T)": 14.1}, {"member": "e⁻ + GeClBr3 → GeBr3⁺ + Cl + 2 e⁻ (X = Br)", "ωB97M-V": 11.77, "PBE0-D3(BJ)": 11.71, "r²SCAN-D4": 11.74, "B2GP-PLYP-D3(BJ)": 11.68, "CCSD(T)": 11.75}, {"member": "e⁻ + GeClI3 → GeI3⁺ + Cl + 2 e⁻ (X = I)", "ωB97M-V": 11.16, "PBE0-D3(BJ)": 11.06, "r²SCAN-D4": 11.05, "B2GP-PLYP-D3(BJ)": 10.99, "CCSD(T)": 11.06}, {"member": "e⁻ + GeCl(NH2)3 → Ge(NH2)3⁺ + Cl + 2 e⁻ (X = NH2, amido)", "ωB97M-V": 10.3, "PBE0-D3(BJ)": 10.28, "r²SCAN-D4": 10.35, "B2GP-PLYP-D3(BJ)": 10.25, "CCSD(T)": 10.31}, {"member": "e⁻ + GeCl(OH)3 → Ge(OH)3⁺ + Cl + 2 e⁻ (X = OH, hydroxo)", "ωB97M-V": 11.78, "PBE0-D3(BJ)": 11.77, "r²SCAN-D4": 11.82, "B2GP-PLYP-D3(BJ)": 11.73, "CCSD(T)": 11.8}], "agreement": {"margin": 0.05, "all methods": {"on_each_member's_sign": {"agree": 8, "disagree": 0}, "on_each_pair's_order": {"agree": 27, "disagree": 0, "too_close_to_tell": 1}}, "PBE0-D3(BJ) against ωB97M-V": {"on_each_member's_sign": {"agree": 8, "disagree": 0}, "on_each_pair's_order": {"agree": 27, "disagree": 0, "too_close_to_tell": 1}, "mean_difference": -0.0225, "mean_absolute_difference_as_percent_of_the_mean_size": 0.4, "mean_absolute_difference_in_changes_between_members_as_percent_of_their_mean_size": 4.7}, "r²SCAN-D4 against ωB97M-V": {"on_each_member's_sign": {"agree": 8, "disagree": 0}, "on_each_pair's_order": {"agree": 27, "disagree": 0, "too_close_to_tell": 1}, "mean_difference": 0.0375, "mean_absolute_difference_as_percent_of_the_mean_size": 0.6, "mean_absolute_difference_in_changes_between_members_as_percent_of_their_mean_size": 7.4}, "B2GP-PLYP-D3(BJ) against ωB97M-V": {"on_each_member's_sign": {"agree": 8, "disagree": 0}, "on_each_pair's_order": {"agree": 27, "disagree": 0, "too_close_to_tell": 1}, "mean_difference": -0.0537, "mean_absolute_difference_as_percent_of_the_mean_size": 0.5, "mean_absolute_difference_in_changes_between_members_as_percent_of_their_mean_size": 4.4}, "CCSD(T) against ωB97M-V": {"on_each_member's_sign": {"agree": 7, "disagree": 0}, "on_each_pair's_order": {"agree": 20, "disagree": 0, "too_close_to_tell": 1}, "mean_difference": 0.0114, "mean_absolute_difference_as_percent_of_the_mean_size": 0.4, "mean_absolute_difference_in_changes_between_members_as_percent_of_their_mean_size": 5.1}}}, {"quantity": "the threshold at 0 K of dissociative attachment, with the electron on what remains, in eV", "methods_and_checks": ["A threshold is the least energy that an electron has to bring for the parts at rest, with no barrier or resonance calculated, and a negative one means that the step gives out energy. Single points in PySCF, in a triple-zeta basis with diffuse functions (quadruple zeta for CCSD(T)), on ωB97X-D3(BJ) structures, with a shared spin–orbit shift and, unless the value is vertical, zero-point energy. A member may never have been made. Each ion has the lowest form that any start reached. Other isomers weren't searched for, and may lie lower. Thresholds of attachment aren't checked against measurements."], "members": [{"member": "e⁻ + GeH3Cl → GeH3⁻ + Cl (X = H)", "ωB97M-V": 2.47, "PBE0-D3(BJ)": 2.49, "r²SCAN-D4": 2.47, "B2GP-PLYP-D3(BJ)": 2.55, "CCSD(T)": 2.47}, {"member": "e⁻ + GeMe3Cl → GeMe3⁻ + Cl (X = Me)", "ωB97M-V": 3.29, "PBE0-D3(BJ)": 3.35, "r²SCAN-D4": 3.31, "B2GP-PLYP-D3(BJ)": 3.31, "CCSD(T)": 3.24}, {"member": "e⁻ + GeEt3Cl → GeEt3⁻ + Cl (X = Et)", "ωB97M-V": 3.23, "PBE0-D3(BJ)": 3.29, "r²SCAN-D4": 3.23, "B2GP-PLYP-D3(BJ)": 3.26}, {"member": "e⁻ + GeF3Cl → GeF3⁻ + Cl (X = F)", "ωB97M-V": 0.15, "PBE0-D3(BJ)": 0.27, "r²SCAN-D4": 0.31, "B2GP-PLYP-D3(BJ)": 0.23, "CCSD(T)": 0.31}, {"member": "e⁻ + GeClBr3 → GeBr3⁻ + Cl (X = Br)", "ωB97M-V": -0.23, "PBE0-D3(BJ)": -0.16, "r²SCAN-D4": -0.17, "B2GP-PLYP-D3(BJ)": -0.17, "CCSD(T)": -0.17}, {"member": "e⁻ + GeClI3 → GeI3⁻ + Cl (X = I)", "ωB97M-V": -0.31, "PBE0-D3(BJ)": -0.24, "r²SCAN-D4": -0.25, "B2GP-PLYP-D3(BJ)": -0.22, "CCSD(T)": -0.26}, {"member": "e⁻ + GeCl(NH2)3 → Ge(NH2)3⁻ + Cl (X = NH2, amido)", "ωB97M-V": 2.74, "PBE0-D3(BJ)": 2.82, "r²SCAN-D4": 2.78, "B2GP-PLYP-D3(BJ)": 2.77, "CCSD(T)": 2.73}, {"member": "e⁻ + GeCl(OH)3 → Ge(OH)3⁻ + Cl (X = OH, hydroxo)", "ωB97M-V": 1.55, "PBE0-D3(BJ)": 1.68, "r²SCAN-D4": 1.68, "B2GP-PLYP-D3(BJ)": 1.63, "CCSD(T)": 1.66}], "agreement": {"margin": 0.05, "all methods": {"on_each_member's_sign": {"agree": 8, "disagree": 0}, "on_each_pair's_order": {"agree": 26, "disagree": 0, "too_close_to_tell": 2}}, "PBE0-D3(BJ) against ωB97M-V": {"on_each_member's_sign": {"agree": 8, "disagree": 0}, "on_each_pair's_order": {"agree": 28, "disagree": 0}, "mean_difference": 0.0762, "mean_absolute_difference_as_percent_of_the_mean_size": 4.4, "mean_absolute_difference_in_changes_between_members_as_percent_of_their_mean_size": 2.2}, "r²SCAN-D4 against ωB97M-V": {"on_each_member's_sign": {"agree": 8, "disagree": 0}, "on_each_pair's_order": {"agree": 28, "disagree": 0}, "mean_difference": 0.0587, "mean_absolute_difference_as_percent_of_the_mean_size": 3.4, "mean_absolute_difference_in_changes_between_members_as_percent_of_their_mean_size": 3.7}, "B2GP-PLYP-D3(BJ) against ωB97M-V": {"on_each_member's_sign": {"agree": 8, "disagree": 0}, "on_each_pair's_order": {"agree": 26, "disagree": 0, "too_close_to_tell": 2}, "mean_difference": 0.0587, "mean_absolute_difference_as_percent_of_the_mean_size": 3.4, "mean_absolute_difference_in_changes_between_members_as_percent_of_their_mean_size": 1.8}, "CCSD(T) against ωB97M-V": {"on_each_member's_sign": {"agree": 7, "disagree": 0}, "on_each_pair's_order": {"agree": 21, "disagree": 0}, "mean_difference": 0.0457, "mean_absolute_difference_as_percent_of_the_mean_size": 4.1, "mean_absolute_difference_in_changes_between_members_as_percent_of_their_mean_size": 4.9}}}]}